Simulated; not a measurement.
{"formula": "Ba2Ag5BiS6", "space_group": "C2/m", "property": "large polarons", "method": {"name": "r²SCAN, by Fröhlich's model and Feynman's solution of it, from the band masses, the Born charges and the vibrations at Γ", "program": "dft", "known_error": "In our tests on six simple semiconductors and halides, the electrons' coupling lay within 20% of the value that follows from measurements in five (listed by Devreese, arXiv:cond-mat/0004497) and was half of it in CuCl (whose measured phonon we took from memory), and holes, edges of d or f bands and compounds of Pb, Bi or Po weren't tested."}, "notes": ["The values leave out spin–orbit coupling.", "The remaining notes are on the crystal's structure and ground state.", "r²SCAN puts Cu's and Ag's filled d levels too high, so such a compound's gap is typically 0.6 to 1.1 eV too narrow, and can close.", "With spin–orbit coupling a gap in r²SCAN is usually too narrow, so it needn't be nearer the real one than the gap without."], "caution": "Some of these results are doubtful; see the notes after them.", "values": {"electron_frohlich_coupling": null, "electron_polaron_binding_meV": null, "electron_polaron_mass_m_e": null, "hole_frohlich_coupling": null, "hole_polaron_binding_meV": null, "hole_polaron_mass_m_e": null, "mean_longitudinal_polar_phonon_meV": null}, "structure": {"cell": {"a": 13.857, "b": 4.235, "c": 11.358, "beta": 95.27}, "sites": [["Ag", "2a", 0, 0, 0], ["Ag", "4i", 0.018, 0, 0.2483], ["Ag", "4i", 0.3549, 0, 0.0381], ["Ba", "4i", 0.2535, 0, 0.7053], ["Bi", "2d", 0, 0.5, 0.5], ["S", "4i", 0.1305, 0, 0.4508], ["S", "4i", 0.1597, 0, 0.1002], ["S", "4i", 0.4131, 0, 0.2628]], "relaxed_in": "r²SCAN", "starting_structure": "a guess, made by putting other elements into another crystal's structure, and relaxing or resizing it with learned potentials"}, "ground_state": {"method": "r²SCAN", "program": "dft", "energy_above_hull_meV_per_atom": 0, "magnetic_order": "none"}, "notes_on_the_results": {"notes": ["A vibration at Γ is imaginary, at 24i cm⁻¹, so the crystal would distort. That vibration's kinetic energy is 71% Bi and 17% S. The model can't be solved with that vibration. ε∞, which doesn't depend on the vibrations, is 7.62."]}, "run_times": {"this_property": ["r²SCAN DFPT Γ-point phonons, permittivity and Born charges with their ground state (14 atoms, 60 k-points, further k-points of its own for the field's response): 1.8 min on 16 vCPUs (AMD EPYC).", "r²SCAN DFPT Γ-point phonons with their ground state (14 atoms, 200 k-points): 1.7 min on 16 vCPUs (AMD EPYC).", "r²SCAN single point with band energies, 2 runs (14 atoms, 36 k-points, bands at 105 k-points): 12 to 14 s each on 16 vCPUs (AMD EPYC).", "r²SCAN single point with band energies (14 atoms, 36 k-points, bands at 11 k-points): 15 s on 4 vCPUs (Intel Xeon).", "Together these used 64 vCPU-minutes."]}}